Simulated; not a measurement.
{"series": "Capture at the levels of Rh_Zr in monoclinic ZrO₂", "what_changes": "the charge", "about": "These values are gathered from the members' own records, and the series may have further members that aren't given here. A pair of members is compared in the methods that have both. The methods disagree on it if two put it in opposite orders, each by more than any stated margin, and it's otherwise too close to tell if one is within that margin. Signs are counted likewise. A percentage is null where the mean size is within the margin. Agreement between methods doesn't show that they're right.", "quantities": [{"quantity": "the level above the valence band, in eV", "methods_and_checks": ["DFT, in supercells of 120 to 224 sites, with the screened hybrid HSE06, r²SCAN with 1/ε∞ of exact exchange (DD-r²SCAN), the middle-range hybrid HISS and plain r²SCAN. Each has its own band edges and its own curves, along the line between the two charges' minima. A small v is a vacancy. HSE06's levels passed their lab check, missing 55 measured ones, mostly in Si, Ge and GaN, by 0.13 eV on average (10% of the gap), while HISS's and r²SCAN's failed it. HSE06's differences within a host missed by 0.14 eV, nearly their own mean size, its only three in oxides were about 0.4 eV too shallow, and no gate oxide or silicon nitride was checked."], "members": [{"member": "(+2/+1)", "note": "Its own record has further notes. The search for starts, in HSE06 or r²SCAN, met a state well under its own lowest Rh_Zr(+2), at this charge or another, in which the host had rearranged further or another defect had formed. That state wasn't taken as a start.", "HSE06": 0.44, "DD-r²SCAN": 0.84, "HISS": 0.91, "r²SCAN": 0.06}, {"member": "(+1/0)", "HSE06": 1.03, "DD-r²SCAN": 1.35, "HISS": 1.22, "r²SCAN": 0.63}, {"member": "(0/-1)", "HSE06": 1.81, "DD-r²SCAN": 2.15, "HISS": 2.14, "r²SCAN": 1.34}, {"member": "(-1/-2)", "note": "-2 is never the stable charge.", "HSE06": 4.02, "DD-r²SCAN": 4.31, "HISS": 4.49, "r²SCAN": 3.37}, {"member": "(-2/-3)", "note": "-2 is never the stable charge.", "HSE06": 4.0, "DD-r²SCAN": 4.52, "HISS": 4.86, "r²SCAN": 3.16}], "agreement": {"margin": 0.03, "all methods": {"on_each_member's_sign": {"agree": 5, "disagree": 0}, "on_each_pair's_order": {"agree": 9, "disagree": 1}}, "DD-r²SCAN against HSE06": {"on_each_member's_sign": {"agree": 5, "disagree": 0}, "on_each_pair's_order": {"agree": 9, "disagree": 0, "too_close_to_tell": 1}, "mean_difference": 0.374, "mean_absolute_difference_as_percent_of_the_mean_size": 16.5, "mean_absolute_difference_in_changes_between_members_as_percent_of_their_mean_size": 5.3}, "HISS against HSE06": {"on_each_member's_sign": {"agree": 5, "disagree": 0}, "on_each_pair's_order": {"agree": 9, "disagree": 0, "too_close_to_tell": 1}, "mean_difference": 0.464, "mean_absolute_difference_as_percent_of_the_mean_size": 20.5, "mean_absolute_difference_in_changes_between_members_as_percent_of_their_mean_size": 14.6}, "r²SCAN against HSE06": {"on_each_member's_sign": {"agree": 5, "disagree": 0}, "on_each_pair's_order": {"agree": 9, "disagree": 0, "too_close_to_tell": 1}, "mean_difference": -0.548, "mean_absolute_difference_as_percent_of_the_mean_size": 24.2, "mean_absolute_difference_in_changes_between_members_as_percent_of_their_mean_size": 11.5}}}, {"quantity": "the mean of the two charges' relaxation energies, in eV", "methods_and_checks": ["DFT, in supercells of 120 to 224 sites, with the screened hybrid HSE06, r²SCAN with 1/ε∞ of exact exchange (DD-r²SCAN), the middle-range hybrid HISS and plain r²SCAN. Each has its own band edges and its own curves, along the line between the two charges' minima. A small v is a vacancy. These missed their lab check: 20 in HSE06, mostly in GaN, were too large by 0.17 eV on average (53% of their mean), as an offset and not a factor, though changes within a host were good to 28%."], "members": [{"member": "(+2/+1)", "note": "Its own record has further notes. HSE06's and r²SCAN's rest on an extended curve.", "HSE06": 1.06, "DD-r²SCAN": 1.07, "HISS": 1.2, "r²SCAN": 0.6}, {"member": "(+1/0)", "HSE06": 0.83, "DD-r²SCAN": 0.85, "HISS": 0.96, "r²SCAN": 0.66}, {"member": "(0/-1)", "HSE06": 0.82, "DD-r²SCAN": 0.83, "HISS": 0.87, "r²SCAN": 0.73}, {"member": "(-1/-2)", "note": "-2 is never the stable charge.", "HSE06": 1.29, "DD-r²SCAN": 1.34, "HISS": 1.45, "r²SCAN": 1.15}, {"member": "(-2/-3)", "note": "-2 is never the stable charge.", "HSE06": 0.89, "DD-r²SCAN": 0.92, "HISS": 0.96, "r²SCAN": 0.81}], "agreement": {"margin": 0.03, "all methods": {"on_each_member's_sign": {"agree": 5, "disagree": 0}, "on_each_pair's_order": {"agree": 5, "disagree": 4, "too_close_to_tell": 1}}, "DD-r²SCAN against HSE06": {"on_each_member's_sign": {"agree": 5, "disagree": 0}, "on_each_pair's_order": {"agree": 9, "disagree": 0, "too_close_to_tell": 1}, "mean_difference": 0.024, "mean_absolute_difference_as_percent_of_the_mean_size": 2.5, "mean_absolute_difference_in_changes_between_members_as_percent_of_their_mean_size": 8.5}, "HISS against HSE06": {"on_each_member's_sign": {"agree": 5, "disagree": 0}, "on_each_pair's_order": {"agree": 8, "disagree": 0, "too_close_to_tell": 2}, "mean_difference": 0.11, "mean_absolute_difference_as_percent_of_the_mean_size": 11.2, "mean_absolute_difference_in_changes_between_members_as_percent_of_their_mean_size": 24.8}, "r²SCAN against HSE06": {"on_each_member's_sign": {"agree": 5, "disagree": 0}, "on_each_pair's_order": {"agree": 6, "disagree": 3, "too_close_to_tell": 1}, "mean_difference": -0.188, "mean_absolute_difference_as_percent_of_the_mean_size": 19.2, "mean_absolute_difference_in_changes_between_members_as_percent_of_their_mean_size": 71.8}}}, {"quantity": "the classical barrier to capturing an electron, in eV, where the level is in the gap and the curves give one under 2.5", "methods_and_checks": ["DFT, in supercells of 120 to 224 sites, with the screened hybrid HSE06, r²SCAN with 1/ε∞ of exact exchange (DD-r²SCAN), the middle-range hybrid HISS and plain r²SCAN. Each has its own band edges and its own curves, along the line between the two charges' minima. A small v is a vacancy. These missed their lab check: half of 16 in HSE06 were 0.12 to 2.3 eV where the measured activation energy is under 0.09, so a high one doesn't show that the real capture is slow."], "members": [{"member": "(+2/+1)", "note": "Its own record has further notes. HSE06's is over 2.5."}, {"member": "(+1/0)", "note": "HSE06's is over 2.5."}, {"member": "(0/-1)", "HSE06": 1.96, "r²SCAN": 1.37}, {"member": "(-1/-2)", "note": "-2 is never the stable charge. r²SCAN's rests on an extended curve.", "HSE06": 0.0, "DD-r²SCAN": 0.08, "HISS": 0.02, "r²SCAN": 0.02}, {"member": "(-2/-3)", "note": "-2 is never the stable charge.", "HSE06": 0.06, "DD-r²SCAN": 0.11, "HISS": 0.04, "r²SCAN": 0.02}], "agreement": {"margin": 0.03, "all methods": {"on_each_member's_sign": {"agree": 1, "disagree": 0, "too_close_to_tell": 2}, "on_each_pair's_order": {"agree": 2, "disagree": 0, "too_close_to_tell": 1}}, "r²SCAN against HSE06": {"on_each_member's_sign": {"agree": 1, "disagree": 0, "too_close_to_tell": 2}, "on_each_pair's_order": {"agree": 2, "disagree": 0, "too_close_to_tell": 1}, "mean_difference": -0.203, "mean_absolute_difference_as_percent_of_the_mean_size": 32.2, "mean_absolute_difference_in_changes_between_members_as_percent_of_their_mean_size": 31.1}, "DD-r²SCAN against HSE06": {"on_each_member's_sign": {"agree": 1, "disagree": 0, "too_close_to_tell": 1}, "on_each_pair's_order": {"agree": 0, "disagree": 0, "too_close_to_tell": 1}, "mean_difference": 0.065, "mean_absolute_difference_as_percent_of_the_mean_size": null, "mean_absolute_difference_in_changes_between_members_as_percent_of_their_mean_size": 50.0}, "HISS against HSE06": {"on_each_member's_sign": {"agree": 1, "disagree": 0, "too_close_to_tell": 1}, "on_each_pair's_order": {"agree": 0, "disagree": 0, "too_close_to_tell": 1}, "mean_difference": 0.0, "mean_absolute_difference_as_percent_of_the_mean_size": null, "mean_absolute_difference_in_changes_between_members_as_percent_of_their_mean_size": 66.7}}}, {"quantity": "the classical barrier to capturing a hole, in eV, where the level is in the gap and the curves give one under 2.5", "methods_and_checks": ["DFT, in supercells of 120 to 224 sites, with the screened hybrid HSE06, r²SCAN with 1/ε∞ of exact exchange (DD-r²SCAN), the middle-range hybrid HISS and plain r²SCAN. Each has its own band edges and its own curves, along the line between the two charges' minima. A small v is a vacancy. These missed their lab check: half of 16 in HSE06 were 0.12 to 2.3 eV where the measured activation energy is under 0.09, so a high one doesn't show that the real capture is slow."], "members": [{"member": "(+2/+1)", "note": "Its own record has further notes. DD-r²SCAN's rests on an extended curve.", "HSE06": 0.09, "DD-r²SCAN": 0.02, "HISS": 0.03, "r²SCAN": 0.12}, {"member": "(+1/0)", "note": "r²SCAN's rests on an extended curve.", "HSE06": 0.03, "DD-r²SCAN": 0.16, "HISS": 0.05, "r²SCAN": 0.0}, {"member": "(0/-1)", "note": "HSE06's, DD-r²SCAN's and HISS's rest on an extended curve.", "HSE06": 0.43, "DD-r²SCAN": 0.74, "HISS": 0.57, "r²SCAN": 0.2}, {"member": "(-1/-2)", "note": "-2 is never the stable charge.", "HSE06": 1.78, "DD-r²SCAN": 2.08, "HISS": 2.05, "r²SCAN": 1.12}, {"member": "(-2/-3)", "note": "-2 is never the stable charge. HSE06's is over 2.5. r²SCAN's rests on an extended curve.", "r²SCAN": 1.81}], "agreement": {"margin": 0.03, "all methods": {"on_each_member's_sign": {"agree": 2, "disagree": 0, "too_close_to_tell": 2}, "on_each_pair's_order": {"agree": 5, "disagree": 1}}, "HSE06 against r²SCAN": {"on_each_member's_sign": {"agree": 3, "disagree": 0, "too_close_to_tell": 1}, "on_each_pair's_order": {"agree": 6, "disagree": 0}, "mean_difference": 0.222, "mean_absolute_difference_as_percent_of_the_mean_size": 66.0, "mean_absolute_difference_in_changes_between_members_as_percent_of_their_mean_size": 66.0}, "DD-r²SCAN against r²SCAN": {"on_each_member's_sign": {"agree": 2, "disagree": 0, "too_close_to_tell": 2}, "on_each_pair's_order": {"agree": 5, "disagree": 1}, "mean_difference": 0.39, "mean_absolute_difference_as_percent_of_the_mean_size": 122.2, "mean_absolute_difference_in_changes_between_members_as_percent_of_their_mean_size": 103.5}, "HISS against r²SCAN": {"on_each_member's_sign": {"agree": 2, "disagree": 0, "too_close_to_tell": 2}, "on_each_pair's_order": {"agree": 5, "disagree": 0, "too_close_to_tell": 1}, "mean_difference": 0.315, "mean_absolute_difference_as_percent_of_the_mean_size": 100.0, "mean_absolute_difference_in_changes_between_members_as_percent_of_their_mean_size": 98.3}}}]}